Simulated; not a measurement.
{"molecule": "ZrCp2Cl", "what": "How chlorobis(cyclopentadienyl)zirconium ionises, takes up an electron and breaks into ions, in the gas", "formula": "C10H10ClZr", "ligands": {"Cp": "cyclopentadienyl"}, "about": "Each species is calculated as one molecule in vacuum, in its lowest form found. Molecules are chosen to fill series, and some have never been made.", "series": ["The ions of MCp2Cl, in the gas", "The ions of ZrClX2, in the gas", "The ions of ZrCpₙCl, in the gas", "The ions of ZrCp₃₋ₙClₙ, in the gas", "The ions of ZrCp2Clₙ, in the gas", "Ions by the loss of Cp from MCp2Cl, in the gas", "Ions by the loss of X from ZrClX2, in the gas", "Ions by the loss of Cp from ZrCp2Clₙ, in the gas", "Ions by the loss of Cl from MCp2Cl, in the gas", "Ions by the loss of Cl from ZrClX2, in the gas", "Ions by the loss of Cl from ZrCpₙCl, in the gas", "Ions by the loss of Cl from ZrCp₃₋ₙClₙ, in the gas"], "method": {"program": "PySCF 2.15.1, with density fitting. Our own code converges most of its orbitals, by direct minimisation, moves the atoms, and does some of its sums in a faster order.", "structures": "Relaxed in ωB97X-D3(BJ) and def2-TZVP (def2-SVP on C and H past 12 atoms), with core potentials beyond Kr, and with diffuse s and p functions for an anion. Differences of its forces gave the harmonic vibrations. Hirshfeld's charges and spins rest on spherical, spin-restricted Hartree–Fock atoms in their ground configurations, with fractional fillings.", "search": "A neutral's shapes, conformers and spins were searched with the learned potential OrbMol-v2, and then with DFT. Each ion was relaxed in its likely spins, first in def2-SVP, from the neutral's structure, from forms that the potential proposed and, with up to 8 atoms, from stretched and bent ones. It's the lowest form that any start reached, even if its bonds changed. Other isomers weren't searched for, and may lie lower.", "energies": "Differences of single points on those structures, with all electrons and scalar relativity (X2C), in x2c-TZVPPall with diffuse s, p and d functions (on H, x2c-TZVPall with a diffuse s). Each electronic state is the lowest found in ωB97X-D3(BJ), and the other methods start from it. Open shells are unrestricted, and so is a singlet where that was found to lower it. The main method is ωB97M-V, whose VV10 term is added after convergence, and B2GP-PLYP is a double hybrid. Each species has the spin that is lowest in ωB97M-V, unless all three other functionals put another lower. PBE0, and r²SCAN more so, tend to spread a hole or an extra electron too widely, which makes such ions too stable. An anion counts only if it holds its electron, in ωB97M-V and at its own structure, since the energy of one that doesn't depends on the basis.", "shared_terms": "Every method's value includes the same spin–orbit shift, from two-component X2C with Boettger's screening, in a split-valence basis, with 30% exact and 70% non-collinear Slater exchange, whose spin part is scaled where a transition metal's spin would otherwise change. In tests that scaling itself lowered a state by up to 0.14 eV (2% of an ionisation energy), and which states had it isn't recorded. The shift can also miss much of a degenerate level's lowering, which matters most in small radicals of heavy metals. Adiabatic values and thresholds are for 0 K, with the same unscaled zero-point energies. Vertical ones have none. An affinity is positive where the anion lies below the neutral.", "neutrals_whose_search_was_refined_in_PBE0-D3(BJ)_in_dft": ["ZrCp2Cl", "Cp"]}, "checks_against_measurements": ["On 24 measured vertical ionisation energies of transition metals' compounds (d⁰ and d¹⁰ halides and oxides, metallocenes and two carbonyls), ωB97M-V is off by a mean of 0.22 eV (2.3%), which passes the limit of 5% that was set beforehand, as do its trends. It had no case like this one, so this counts as unchecked.", "On 23 measured adiabatic ionisation energies of transition metals' compounds (small oxides, carbonyls, Cp compounds and three monofluorides), ωB97M-V is off by a mean of 0.22 eV (2.9%), which passes the limit of 5% that was set beforehand, as do its trends. It had no case like this one, so this counts as unchecked.", "On 36 measured adiabatic electron affinities of transition metals' compounds (mostly oxides and carbonyls, with only two halides), ωB97M-V is off by a mean of 0.20 eV (9.8%), which passes the limit of 12% that was set beforehand, as do its trends. It had no case like this one, so this counts as unchecked.", "On 14 measured vertical detachment energies (two thirds of them of metal halides' closed-shell anions), ωB97M-V is off by a mean of 0.13 eV (2.7%), but that is too few to judge. It gave no value for 1 more. Its mean signed error is -2.0%, and its largest is 0.22 eV. Its differences between related molecules are 17% off, and 5 of the 5 that are clearly not zero have the right sign. The other methods' mean errors are PBE0-D3(BJ) 11.1% on 14, r²SCAN-D4 15.0% on 14, B2GP-PLYP-D3(BJ) 5.4% on 14, CCSD(T) 1.2% on 14.", "On 16 measured thresholds of dissociative ionisation (of halomethanes, three hydrides and three carbonyls), ωB97M-V is off by a mean of 0.25 eV (2.1%), which passes the limit of 3% that was set beforehand, as do its trends. It had no case like this one, so this counts as unchecked.", "Vertical affinities and the other thresholds have no check of their own."], "check_of_the_search": "120 of these molecules, of up to 25 atoms, were drawn at random and calculated again from other starts, with twice the search. Of 63 main-group ones, 59 kept their ionisation energies and adiabatic affinity within 0.05 eV (about 0.5% of an ionisation energy), and in 1 a value changed by over 0.2 eV or only one search found the ion. Of 57 with a transition metal, 54 kept their ionisation energies and adiabatic affinity within 0.05 eV (about 0.5% of an ionisation energy), and in none a value changed by over 0.2 eV or only one search found the ion.", "check_in_a_second_code": "Psi4 1.11 repeated ωB97M-V's single points for 56 small molecules drawn at random, from its own first guess and with no search for the electronic state. Of 99 adiabatic ionisation energies and affinities, 88 agree within 0.02 eV (about 0.2% of an ionisation energy, or 1% of an affinity), and 9 differ by over 0.1 eV. In 8 of those Psi4's total energies are the higher, as they would be if it stopped in a higher state. The median difference is 0.3 meV. ", "doubts": ["Some of these results are doubtful; see the notes after them."], "ionisation": {"vertical_ionisation_energy": {"eV": {"ωB97M-V": 6.11, "PBE0-D3(BJ)": 6.1, "r²SCAN-D4": 6.14, "B2GP-PLYP-D3(BJ)": 6.04}, "agreement": "They agree on its sign, and span 0.10 eV (2% of ωB97M-V's).", "of_which_eV": {"spin–orbit": 0.0}}, "adiabatic_ionisation_energy": {"eV": {"ωB97M-V": 6.11, "PBE0-D3(BJ)": 6.09, "r²SCAN-D4": 6.14, "B2GP-PLYP-D3(BJ)": 6.04}, "agreement": "They agree on its sign, and span 0.10 eV (2% of ωB97M-V's).", "of_which_eV": {"zero-point": 0.03, "spin–orbit": 0.0}}, "the_ion's_relaxation_from_the_neutral's_structure_in_ωB97M-V_eV": -0.03, "the_orbital_that_is_emptied_in_ωB97M-V": {"percent_on": {"Zr 4d": 77, "C 2p": 10, "Zr 5s": 9}, "rms_radius_Å": 1.6, "without_that_electron_it_is_a": "singlet"}}, "attachment": {"vertical_electron_affinity": {"eV": {"ωB97M-V": 0.29, "PBE0-D3(BJ)": 0.24, "r²SCAN-D4": 0.26, "B2GP-PLYP-D3(BJ)": 0.36}, "agreement": "They agree on its sign, and span 0.12 eV (41% of ωB97M-V's).", "of_which_eV": {"spin–orbit": 0.0}}, "adiabatic_electron_affinity": {"eV": {"ωB97M-V": 0.48, "PBE0-D3(BJ)": 0.45, "r²SCAN-D4": 0.48, "B2GP-PLYP-D3(BJ)": 0.55}, "agreement": "They agree on its sign, and span 0.10 eV (21% of ωB97M-V's).", "of_which_eV": {"zero-point": 0.09, "spin–orbit": 0.0}}, "anion's_vertical_detachment_energy": {"eV": {"ωB97M-V": 0.58, "PBE0-D3(BJ)": 0.54, "r²SCAN-D4": 0.57, "B2GP-PLYP-D3(BJ)": 0.65}, "agreement": "They agree on its sign, and span 0.11 eV (19% of ωB97M-V's).", "of_which_eV": {"spin–orbit": 0.0}}, "the_ion's_relaxation_from_the_neutral's_structure_in_ωB97M-V_eV": -0.09, "the_extra_electron's_orbital_in_the_relaxed_anion_in_ωB97M-V": {"percent_on": {"Zr 4d": 65, "C 2p": 23, "Zr 5s": 8}, "rms_radius_Å": 2.0, "without_that_electron_it_is_a": "doublet"}}, "breaking": {"a_threshold_is": "The least energy that an electron has to bring, for two parts at rest in their lowest forms. An ion can appear later than that, since no barrier or rate of breaking is calculated, and attachment happens only at the molecule's resonances, which aren't calculated either. A negative threshold means that the step gives out energy. To break a bond into neutrals or an ion pair, an electron usually has to excite the molecule first, which can take several eV more than the energy given. Only the breaks that are listed were calculated, and another, such as one within a ligand or the loss of H2 or HX, may need less.", "breaks": [{"parts": [{"species": "ZrCpCl", "name": "chloro(cyclopentadienyl)zirconium", "spins": {"ZrCpCl": "triplet", "ZrCpCl⁺": "doublet", "ZrCpCl⁻": "quartet"}, "in_ωB97M-V_eV": {"adiabatic ionisation energy": 6.21, "adiabatic electron affinity": 0.68}}, {"species": "Cp", "name": "cyclopentadienyl radical", "spins": {"Cp": "doublet", "Cp⁺": "triplet", "Cp⁻": "singlet"}, "in_ωB97M-V_eV": {"adiabatic ionisation energy": 8.32, "adiabatic electron affinity": 1.78}}], "thresholds": [{"bond dissociation energy at 0 K": "ZrCp2Cl → ZrCpCl + Cp", "eV": {"ωB97M-V": 4.56, "PBE0-D3(BJ)": 4.41, "r²SCAN-D4": 4.28, "B2GP-PLYP-D3(BJ)": 4.69}, "agreement": "They agree on its sign, and span 0.41 eV (9% of ωB97M-V's).", "of_which_eV": {"zero-point": -0.22, "spin–orbit": 0.0}}, {"dissociative ionisation": "e⁻ + ZrCp2Cl → ZrCpCl⁺ + Cp + 2 e⁻", "eV": {"ωB97M-V": 10.77, "PBE0-D3(BJ)": 10.72, "r²SCAN-D4": 10.7, "B2GP-PLYP-D3(BJ)": 11.01}, "agreement": "They agree on its sign, and span 0.31 eV (3% of ωB97M-V's).", "of_which_eV": {"zero-point": -0.2, "spin–orbit": 0.0}, "dissociation_energy_of_ZrCp2Cl⁺_into_these_in_ωB97M-V_eV": 4.66}, {"dissociative ionisation": "e⁻ + ZrCp2Cl → ZrCpCl + Cp⁺ + 2 e⁻", "eV": {"ωB97M-V": 12.88, "PBE0-D3(BJ)": 12.65, "r²SCAN-D4": 12.48, "B2GP-PLYP-D3(BJ)": 12.87}, "agreement": "They agree on its sign, and span 0.40 eV (3% of ωB97M-V's).", "of_which_eV": {"zero-point": -0.14, "spin–orbit": 0.0}, "dissociation_energy_of_ZrCp2Cl⁺_into_these_in_ωB97M-V_eV": 6.77}, {"dissociative attachment": "e⁻ + ZrCp2Cl → ZrCpCl⁻ + Cp", "eV": {"ωB97M-V": 3.88, "PBE0-D3(BJ)": 3.56, "r²SCAN-D4": 3.38, "B2GP-PLYP-D3(BJ)": 3.98}, "agreement": "They agree on its sign, and span 0.60 eV (15% of ωB97M-V's).", "of_which_eV": {"zero-point": -0.26, "spin–orbit": 0.0}, "dissociation_energy_of_ZrCp2Cl⁻_into_these_in_ωB97M-V_eV": 4.36}, {"dissociative attachment": "e⁻ + ZrCp2Cl → ZrCpCl + Cp⁻", "eV": {"ωB97M-V": 2.78, "PBE0-D3(BJ)": 2.68, "r²SCAN-D4": 2.59, "B2GP-PLYP-D3(BJ)": 2.85}, "agreement": "They agree on its sign, and span 0.26 eV (9% of ωB97M-V's).", "of_which_eV": {"zero-point": -0.22, "spin–orbit": 0.0}, "dissociation_energy_of_ZrCp2Cl⁻_into_these_in_ωB97M-V_eV": 3.26}, {"ion pair": "e⁻ + ZrCp2Cl → ZrCpCl⁺ + Cp⁻ + e⁻", "eV": {"ωB97M-V": 8.99, "PBE0-D3(BJ)": 8.99, "r²SCAN-D4": 9.01, "B2GP-PLYP-D3(BJ)": 9.17}, "agreement": "They agree on its sign, and span 0.18 eV (2% of ωB97M-V's).", "of_which_eV": {"zero-point": -0.2, "spin–orbit": 0.0}}]}, {"parts": [{"species": "ZrCp2", "name": "bis(cyclopentadienyl)zirconium", "spins": {"ZrCp2": "triplet", "ZrCp2⁺": "doublet", "ZrCp2⁻": "quartet"}, "in_ωB97M-V_eV": {"adiabatic ionisation energy": 5.2, "adiabatic electron affinity": 0.27}}, {"species": "Cl", "name": "chlorine atom", "spins": {"Cl": "doublet", "Cl⁺": "triplet", "Cl⁻": "singlet"}, "in_ωB97M-V_eV": {"adiabatic ionisation energy": 12.99, "adiabatic electron affinity": 3.59}}], "thresholds": [{"bond dissociation energy at 0 K": "ZrCp2Cl → ZrCp2 + Cl", "eV": {"ωB97M-V": 5.27, "PBE0-D3(BJ)": 5.15, "r²SCAN-D4": 5.21, "B2GP-PLYP-D3(BJ)": 5.33}, "agreement": "They agree on its sign, and span 0.18 eV (3% of ωB97M-V's).", "of_which_eV": {"zero-point": -0.08, "spin–orbit": -0.04}}, {"dissociative ionisation": "e⁻ + ZrCp2Cl → ZrCp2⁺ + Cl + 2 e⁻", "eV": {"ωB97M-V": 10.47, "PBE0-D3(BJ)": 10.4, "r²SCAN-D4": 10.53, "B2GP-PLYP-D3(BJ)": 10.52}, "agreement": "They agree on its sign, and span 0.13 eV (1% of ωB97M-V's).", "of_which_eV": {"zero-point": -0.04, "spin–orbit": -0.04}, "dissociation_energy_of_ZrCp2Cl⁺_into_these_in_ωB97M-V_eV": 4.37}, {"dissociative ionisation": "e⁻ + ZrCp2Cl → ZrCp2 + Cl⁺ + 2 e⁻", "eV": {"ωB97M-V": 18.26, "PBE0-D3(BJ)": 18.13, "r²SCAN-D4": 18.24, "B2GP-PLYP-D3(BJ)": 18.21}, "agreement": "They agree on its sign, and span 0.13 eV (1% of ωB97M-V's).", "of_which_eV": {"zero-point": -0.08, "spin–orbit": -0.01}, "dissociation_energy_of_ZrCp2Cl⁺_into_these_in_ωB97M-V_eV": 12.15}, {"dissociative attachment": "e⁻ + ZrCp2Cl → ZrCp2⁻ + Cl", "eV": {"ωB97M-V": 5.01, "PBE0-D3(BJ)": 4.72, "r²SCAN-D4": 4.69, "B2GP-PLYP-D3(BJ)": 4.96}, "agreement": "They agree on its sign, and span 0.32 eV (6% of ωB97M-V's).", "of_which_eV": {"zero-point": -0.14, "spin–orbit": -0.04}, "dissociation_energy_of_ZrCp2Cl⁻_into_these_in_ωB97M-V_eV": 5.49}, {"dissociative attachment": "e⁻ + ZrCp2Cl → ZrCp2 + Cl⁻", "eV": {"ωB97M-V": 1.69, "PBE0-D3(BJ)": 1.64, "r²SCAN-D4": 1.64, "B2GP-PLYP-D3(BJ)": 1.82}, "agreement": "They agree on its sign, and span 0.18 eV (11% of ωB97M-V's).", "of_which_eV": {"zero-point": -0.08, "spin–orbit": 0.0}, "dissociation_energy_of_ZrCp2Cl⁻_into_these_in_ωB97M-V_eV": 2.17}, {"ion pair": "e⁻ + ZrCp2Cl → ZrCp2⁺ + Cl⁻ + e⁻", "eV": {"ωB97M-V": 6.89, "PBE0-D3(BJ)": 6.88, "r²SCAN-D4": 6.96, "B2GP-PLYP-D3(BJ)": 7.01}, "agreement": "They agree on its sign, and span 0.13 eV (2% of ωB97M-V's).", "of_which_eV": {"zero-point": -0.04, "spin–orbit": 0.0}}]}], "notes": ["In ωB97M-V the lowest dissociative ionisation here is e⁻ + ZrCp2Cl → ZrCp2⁺ + Cl + 2 e⁻, at 10.47 eV. It's the lowest in the other methods too.", "In ωB97M-V the lowest dissociative attachment here is e⁻ + ZrCp2Cl → ZrCp2 + Cl⁻, at 1.69 eV. It's the lowest in the other methods too."]}, "structures": [{"species": "ZrCp2Cl", "spin": "doublet", "⟨S²⟩_in_ωB97M-V": 0.75, "in_ωB97X-D3(BJ)": {"parts": [{"part": "Zr", "count": 1, "Hirshfeld_charge_e": 0.37, "Hirshfeld_spin": 0.77}, {"part": "Cp", "count": 2, "distances_Å": {"Zr–C": [2.462, 2.465, 2.482, 2.489, 2.503]}, "Hirshfeld_charge_e": -0.04, "Hirshfeld_spin": 0.11}, {"part": "Cl", "count": 1, "distances_Å": {"Zr–Cl": 2.417}, "Hirshfeld_charge_e": -0.3, "Hirshfeld_spin": 0.01}], "angles_degrees": {"Cl–Zr–Cp": [112], "Cp–Zr–Cp": [136]}, "zero_point_energy_eV": 4.666, "atoms_Å": "Zr 0.000 0.000 0.000; C 1.412 1.828 -0.965; C 2.292 0.854 -0.425; C 2.100 0.835 0.983; C 1.086 1.777 1.312; C 0.672 2.394 0.098; H 1.291 2.067 -2.022; H 3.006 0.252 -0.987; H 2.645 0.216 1.694; H 0.734 2.025 2.313; H -0.116 3.139 -0.005; C -0.135 -1.701 1.809; C 0.946 -2.066 0.963; C 0.423 -2.403 -0.316; C -0.992 -2.265 -0.244; C -1.333 -1.835 1.059; H -0.063 -1.397 2.854; H 1.998 -2.093 1.245; H 0.993 -2.758 -1.174; H -1.693 -2.418 -1.064; H -2.339 -1.605 1.411; Cl -1.912 0.770 -1.262"}}, {"species": "ZrCp2Cl⁺", "spin": "singlet", "spins_relaxed": ["singlet", "triplet"], "starts_relaxed": {"by the learned potential": 52, "by DFT": 4}, "in_ωB97X-D3(BJ)": {"parts": [{"part": "Zr", "count": 1, "Hirshfeld_charge_e": 0.67}, {"part": "Cp", "count": 2, "distances_Å": {"Zr–C": [2.443, 2.459, 2.46, 2.461, 2.475]}, "Hirshfeld_charge_e": 0.25}, {"part": "Cl", "count": 1, "distances_Å": {"Zr–Cl": 2.345}, "Hirshfeld_charge_e": -0.17}], "angles_degrees": {"Cl–Zr–Cp": [113], "Cp–Zr–Cp": [134]}, "zero_point_energy_eV": 4.695, "atoms_Å": "Zr 0.000 0.000 0.000; C 1.494 1.640 -1.061; C 2.311 0.703 -0.364; C 2.065 0.861 1.026; C 1.077 1.869 1.182; C 0.735 2.361 -0.108; H 1.451 1.778 -2.144; H 3.034 0.022 -0.816; H 2.552 0.315 1.833; H 0.669 2.225 2.131; H 0.002 3.137 -0.327; C 0.014 -1.790 1.665; C 1.057 -2.103 0.756; C 0.473 -2.351 -0.512; C -0.944 -2.248 -0.374; C -1.226 -1.901 0.966; H 0.135 -1.563 2.727; H 2.122 -2.139 0.986; H 1.010 -2.623 -1.424; H -1.681 -2.384 -1.166; H -2.220 -1.729 1.383; Cl -1.983 0.823 -0.943"}}, {"species": "ZrCp2Cl⁻", "spin": "singlet", "spins_relaxed": ["singlet", "triplet"], "electronic_energies_of_other_low_spins_over_this_one_eV": {"triplet": {"ωB97M-V": 0.08, "PBE0-D3(BJ)": -0.02, "r²SCAN-D4": -0.03, "B2GP-PLYP-D3(BJ)": 0.18}}, "starts_relaxed": {"by the learned potential": 52, "by DFT": 4}, "in_ωB97X-D3(BJ)": {"parts": [{"part": "Zr", "count": 1, "Hirshfeld_charge_e": 0.24}, {"part": "Cp", "count": 2, "distances_Å": {"Zr–C": [2.38, 2.435, 2.438, 2.523, 2.525]}, "Hirshfeld_charge_e": -0.43}, {"part": "Cl", "count": 1, "distances_Å": {"Zr–Cl": 2.523}, "Hirshfeld_charge_e": -0.38}], "angles_degrees": {"Cl–Zr–Cp": [111], "Cp–Zr–Cp": [139]}, "zero_point_energy_eV": 4.572, "atoms_Å": "Zr 0.000 0.000 0.000; C 1.253 1.943 -1.009; C 2.155 0.877 -0.717; C 2.150 0.729 0.716; C 1.222 1.674 1.284; C 0.695 2.420 0.189; H 0.958 2.265 -2.009; H 2.818 0.381 -1.425; H 2.800 0.067 1.284; H 1.059 1.880 2.341; H -0.098 3.167 0.256; C -0.418 -1.573 1.814; C 0.813 -1.919 1.150; C 0.516 -2.374 -0.185; C -0.904 -2.336 -0.311; C -1.463 -1.856 0.886; H -0.542 -1.289 2.858; H 1.800 -1.917 1.610; H 1.216 -2.797 -0.904; H -1.463 -2.539 -1.225; H -2.520 -1.633 1.037; Cl -2.013 0.804 -1.291"}}], "notes_on_the_results": {"doubts": ["The methods disagree on the spin of ZrCp2Cl⁻: the triplet is lower in PBE0-D3(BJ) and r²SCAN-D4, by up to 0.03 eV. The relaxed ZrCp2Cl⁻ is taken as the singlet in every method.", "The methods disagree on the spin of ZrCpCl⁻: the doublet is lower in ωB97M-V, by up to 0.03 eV. The relaxed ZrCpCl⁻ is taken as the quartet in every method."]}, "run_times": ["ωB97X-D3(BJ) relaxations of a neutral species, with its vibrations, and its single points in four functionals and with spin–orbit coupling, and its ions at that structure, its Hartree–Fock orbitals and its dipole in small fields, in PySCF, 2 runs (21 to 22 atoms): 1,962 to 2,114 s each on 16 vCPUs (AMD EPYC, Intel Xeon).", "search over the ions' shapes, conformers and spins, with the learned potential OrbMol-v2, 4 runs (10 to 22 atoms): 28 to 532 s each on 4 vCPUs (AMD EPYC, Intel Xeon).", "ωB97X-D3(BJ) relaxations of a cation, with its vibrations, and its single points in four functionals and with spin–orbit coupling, in PySCF, 2 runs (21 to 22 atoms): 1,646 to 2,247 s each on 16 vCPUs (AMD EPYC).", "ωB97X-D3(BJ) relaxations of an anion, with its vibrations, and its single points in four functionals and with spin–orbit coupling, in PySCF, 2 runs (21 to 22 atoms): 2,748 to 3,270 s each on 16 vCPUs (AMD EPYC).", "search over shapes, conformers and spins, with the learned potential OrbMol-v2, 2 runs (12 to 21 atoms): 52 to 352 s each on 4 vCPUs (AMD EPYC).", "ωB97X-D3(BJ) relaxations of a neutral species, with its vibrations, and its single points in four functionals and with spin–orbit coupling, and its ions at that structure, its Hartree–Fock orbitals and its dipole in small fields, in PySCF (12 atoms): 2,683 s on 8 vCPUs (AMD EPYC).", "ωB97X-D3(BJ) relaxations of a cation, with its vibrations, and its single points in four functionals and with spin–orbit coupling, in PySCF (12 atoms): 2,276 s on 8 vCPUs (AMD EPYC).", "ωB97X-D3(BJ) relaxations of an anion, with its vibrations, and its single points in four functionals and with spin–orbit coupling, in PySCF (12 atoms): 2,914 s on 8 vCPUs (AMD EPYC).", "ωB97X-D3(BJ) relaxations of a neutral species, with its vibrations, and its single points in four functionals and with spin–orbit coupling, and its ions at that structure, its Hartree–Fock orbitals and its dipole in small fields, in PySCF, 2 runs (1 to 10 atoms): 20 to 519 s each on 4 vCPUs (AMD EPYC).", "ωB97X-D3(BJ) relaxations of a cation, with its vibrations, and its single points in four functionals and with spin–orbit coupling, in PySCF, 2 runs (1 to 10 atoms): 14 to 537 s each on 4 vCPUs (AMD EPYC).", "ωB97X-D3(BJ) relaxations of an anion, with its vibrations, and its single points in four functionals and with spin–orbit coupling, in PySCF, 2 runs (1 to 10 atoms): 13 to 441 s each on 4 vCPUs (AMD EPYC)."]}